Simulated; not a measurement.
{"formula": "Ti5Si", "space_group": "P-62m", "property": "electric field gradients and quadrupole couplings", "method": {"name": "r²SCAN", "program": "dft", "known_error": "In our tests on 74 crystals, 83 quadrupole couplings of various elements lay typically 10% from the measured ones, and within 25% four times in five, though small ones can be far off."}, "notes": ["The gradients are for atoms at rest. Vzz is the tensor's principal value of largest size. A coupling is the size of eQVzz/h, for the isotope's tabulated quadrupole moment Q (Stone, IAEA, INDC(NDS)-0833, 2021). A site's number counts its element's sites in the structure's order."], "caution": "Some of these results are doubtful; see the notes after them.", "values": {"sites": {"Ti1": {"Vzz_1e21_V_per_m2": 1.8, "asymmetry": 0.0, "Vzz_axis": "along c", "isotope": "49Ti", "quadrupole_coupling_size_MHz": 10.7, "highest_NQR_line_MHz": 2.3}, "Ti2": {"Vzz_1e21_V_per_m2": -2.73, "asymmetry": 0.42, "Vzz_axis": "at right angles to c", "isotope": "49Ti", "quadrupole_coupling_size_MHz": 16.3, "highest_NQR_line_MHz": 3.43}, "Si": {"Vzz_1e21_V_per_m2": -2.39, "asymmetry": 0.0}}}, "structure": {"cell": {"a": 4.983, "c": 4.507}, "sites": [["Ti", "2c", "1/3", "2/3", 0], ["Ti", "3g", 0.309, 0, 0.5], ["Si", "1a", 0, 0, 0]], "relaxed_in": "r²SCAN", "starting_structure": "a calculated one from the Alexandria database"}, "ground_state": {"method": "r²SCAN", "program": "dft", "energy_above_hull_meV_per_atom": 103, "magnetic_order": "none"}, "notes_on_the_results": {"notes": ["At Si, a coarser mesh of k-points may change the gradient by up to a quarter, or by 0.04 × 10²¹ V/m² where it is small.", "The remaining notes are on the crystal's structure and ground state.", "Another structure of this formula, one from the Materials Project in space group R32, lies 50 meV per atom below the crystal."]}, "run_times": {"this_property": ["r²SCAN single point with electric field gradients (6 atoms, 5,202 k-points): 12 s on 16 vCPUs (AMD EPYC).", "r²SCAN single point with electric field gradients (6 atoms, 2,366 k-points): 19 s on 4 vCPUs (AMD EPYC).", "Together these used 4.5 vCPU-minutes."]}}